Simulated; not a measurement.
{"formula": "Ag2CuAsO4", "space_group": "P1", "property": "point defect", "of": {"defect": "Nd on Ag's site", "site": ["Ag", "1a", 0.1661, 0.7502, 0.5344]}, "method": {"name": "HSE06 supercell at one k-point, with the atoms held where r²SCAN left them after a search in PBEsol, and corrected for its size, with the 4f electrons of Nd held in the core, as many as Nd³⁺ has", "program": "VASP 6.6.1, with our DFT code for the band gap and the permittivities, and pydefect 0.10.1 for the correction", "known_error": "This sort of defect wasn't checked systematically, but donors' levels deeper than 0.1 eV were 0.3 eV from measured ones on average, and anion vacancies' 0.5 eV; any level at which the 4f shell of Nd gains or loses an electron is missing, and so is any charge that needs one."}, "notes": ["Charges from +2 to 0 were calculated, in a supercell of 64 atoms whose images lie 10.1 Å apart. There, at one mean-value k-point, away from Γ, VASP relaxed eleven defect structures with PBEsol, and then, with r²SCAN, the best at each charge that the defect held. A relaxation stops, often at its first step in the second functional, once it is predicted to gain under 4 meV more in the first or 8 meV in the second, and that gain is counted. One that runs out of steps may have up to 50 meV left. The size correction (after Kumagai and Oba) uses a static permittivity of 10.7 to 12.7 by axis. Of two sites it is on the one that is lowest at a charge of +2, by 0.49 eV in PBEsol. Its other charges were started only there, and on another site its levels may differ.", "The 4f electrons of Nd are held in the core, so any band edge, level or trapping that they would bring is left out.", "Only the nearest neighbours are listed, so longer bonds may be left out.", "The remaining notes are on the crystal's structure and ground state.", "r²SCAN binds monovalent Cu in oxides too weakly against divalent Cu and the metal, by about 0.1 eV for each Cu atom in our test against measurement. So it makes Cu₂O unstable against CuO and Cu, though the real one is stable.", "r²SCAN puts Cu's and Ag's filled d levels too high, so such a compound's gap is typically 0.8 to 1.5 eV too narrow, and can close."], "caution": "Some of these results are doubtful; see the notes after them.", "values": {"host_band_gap_eV": 1.1, "stable_charges": null, "transition_levels": [{"charges": "+2/+1", "above_valence_band_eV": null, "below_conduction_band_eV": null}, {"charges": "+1/0", "above_valence_band_eV": null, "below_conduction_band_eV": null}]}, "structure": {"cell": {"a": 4.998, "b": 5.058, "c": 5.294, "alpha": 63.7, "beta": 64.95, "gamma": 85.22}, "sites": [["Ag", "1a", 0, 0, 0], ["Ag", "1a", 0.1661, 0.7502, 0.5344], ["Cu", "1a", 0.3814, 0.6061, 0.9755], ["As", "1a", 0.7407, 0.3126, 0.4837], ["O", "1a", 0.0924, 0.2628, 0.2618], ["O", "1a", 0.5272, 0.9908, 0.6308], ["O", "1a", 0.6147, 0.5976, 0.2576], ["O", "1a", 0.753, 0.3794, 0.7667]], "relaxed_in": "r²SCAN", "starting_structure": "a calculated one from the Alexandria database"}, "ground_state": {"method": "r²SCAN", "program": "our DFT code", "energy_above_hull_meV_per_atom": 71, "magnetic_order": "none"}, "notes_on_the_results": {"notes": ["VASP then ran HSE06 on two of the defect's structures and on the perfect cell, with the atoms held. Those are the states that were stable in r²SCAN or might become so, and the hybrid hasn't tested any other charge. The valence-band top is the perfect cell's highest level, moved by r²SCAN's step from its k-point to the true top, and the gap of 1.1 eV is HSE06's by our DFT code.", "As the Fermi level rises through the gap, the defect's charge seems to go from +2 to +1, then 0. (+2/+1) isn't settled: at a charge of +1, no state was found that holds its electron, but with a calculated band mass of 1.1 free-electron masses that would be bound too tightly for a hydrogen-like model. (+1/0) isn't settled: at a charge of +1, no state was found that holds its electron, but with a calculated band mass of 1.1 free-electron masses that would be bound too tightly for a hydrogen-like model. It isn't known whether the defect can turn negative.", "Counting from the valence-band top, the study from r²SCAN's energies, in the same gap, has (+2/+1) not settled; (+1/0) not settled. Not all of that study's levels are settled.", "At a charge of +2, it has 7 O at 2.38 to 2.84 Å and 1 Cu at 2.96 Å, where Ag had 4 O at 2.39 to 2.59 Å and 1 Cu at 2.76 Å, and lies 0.4 Å off the site.", "In HSE06 some of the charge is in a band at a charge of +1, so that state is left out.", "These further numbers aren't settled. A state at a charge of +1 isn't counted, since some of the charge is in a band. If it is counted, then by HSE06's own states, at +2 and +1, (+2/+1) lies 0.01 eV inside the conduction band. The energy of so spread an electron depends on the cell. At its one k-point, the perfect crystal's lowest empty level lies 0.56 eV above the conduction-band bottom, and the electron gains up to 0.15 eV by exchange with itself."]}, "run_times": {"this_property": ["Our DFT code, r²SCAN single point (8 atoms, 100 k-points): 7 s on 4 vCPUs (Intel Xeon 6975P-C).", "Our DFT code, HSE06 single point with band energies (8 atoms, 150 k-points, bands at 2 k-points): 2.1 min on 16 vCPUs (AMD EPYC).", "Our DFT code, r²SCAN single point with band energies (8 atoms, 180 k-points, bands at 4 k-points): 24 s on 4 vCPUs (Intel Xeon 6975P-C).", "Our DFT code, r²SCAN DFPT Γ-point phonons, permittivity and Born charges with their ground state (8 atoms, 216 k-points, further k-points of its own for the field's response): 1.9 min on 16 vCPUs (AMD EPYC).", "pydefect, finite-size charge corrections, 9 runs: 2 to 3 s each on 4 vCPUs, summing to 24 s.", "Its runs, timed or not, include those on the perfect crystal, and the semilocal search for the defect's structures."]}}